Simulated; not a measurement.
{"formula": "NiZn2", "space_group": "Cmcm", "property": "relaxed structure and formation energy", "method": {"name": "r²SCAN", "program": "dft", "known_error": "On alloys and other crystals with few anions or none in our tests, it missed measured formation enthalpies by 0.05 eV per atom and volumes by 1.5% on average. Its competing phases and elements may have used any of our builds. Put on one zero, their energies agreed within 0.13 meV per atom in nine of ten, but about one magnetic run in fifty ended in another state."}, "notes": ["A learned potential took the relaxation's first steps, and DFT finished it. No distortion of lower symmetry was looked for, except any that an order of spins or orbitals brings, so the crystal may be unstable against one.", "The hull is built from a list of measured and predicted phases of these elements, in the same method. Most of those were relaxed by a learned potential and then loosely by DFT, which in a few left the potential's cell as it was.", "In our tests the cohesive energies of 22 transition metals missed by 0.4 eV per atom on average, and a compound carries its elements' errors in proportion.", "The states at the Fermi level are averaged over about 0.1 eV.", "A label such as Zn1 counts that element's sites, in the structure's order.", "The formation energy is relative to ferromagnetic fcc Ni and hcp Zn."], "structure": {"cell": {"a": 2.641, "b": 13.26, "c": 4.185}, "sites": [["Ni", "4c", 0, 0.1115, 0.25], ["Zn", "4c", 0, 0.4453, 0.25], ["Zn", "4c", 0, 0.7755, 0.25]], "relaxed_in": "r²SCAN", "before_relaxation": {"source": "a calculated one from the Open Quantum Materials Database", "space_group": "Cmcm", "cell": {"a": 2.655, "b": 13.408, "c": 4.218}, "sites": [["Ni", "4c", 0, 0.1118, 0.25], ["Zn", "4c", 0, 0.4458, 0.25], ["Zn", "4c", 0, 0.7764, 0.25]]}}, "values": {"formation_energy_eV_per_atom": -0.19, "energy_above_hull_meV_per_atom": 31, "cohesive_energy_eV_per_atom": 2.72, "band_gap_eV": 0.0, "states_at_fermi_level_per_eV_per_atom": 0.33, "unenhanced_sommerfeld_coefficient_mJ_per_K2_per_mol_of_atoms": 0.78, "density_g_per_cm3": 8.59, "volume_Å3_per_atom": 12.21, "magnetic_order": "none", "dimensions_of_bonding": 3, "is_polar": false, "nearest_neighbours_Å": {"Ni–Zn": 2.54, "Zn–Zn": 2.55}, "neighbours": {"Ni": "10 Zn (2 at 2.54, 4 at 2.57 and 4 at 2.59 Å) and 2 Ni at 2.64 Å [anticuboctahedron]", "Zn1": "6 Zn (2 at 2.55, 2 at 2.61 and 2 at 2.64 Å) and 6 Ni (2 at 2.57 and 4 at 2.59 Å) [anticuboctahedron]", "Zn2": "4 Ni (2 at 2.54 and 2 at 2.57 Å) and 8 Zn (4 at 2.57, 2 at 2.61 and 2 at 2.64 Å) [anticuboctahedron]"}, "lowest_mixture_of_other_formulas": [{"formula": "Ni16Zn53", "space_group": "Cmce", "share_of_atoms": 0.622, "formation_energy_eV_per_atom": -0.201, "structure_is_from": "the Materials Project"}, {"formula": "NiZn", "space_group": "P4/mmm", "share_of_atoms": 0.378, "formation_energy_eV_per_atom": -0.254, "structure_is_from": "the Materials Project"}], "energy_above_that_mixture_meV_per_atom": 31}, "notes_on_the_results": {"notes": ["Another structure of this formula, one built by analogy with a form of PdZn₂, in space group Cmm2, lies 2 meV per atom above the crystal, which counts as a tie, and has nearly the same volume.", "No lower state came from starting with parallel or opposed spins."]}, "run_times": {"relaxation_and_ground_state": ["The learned potential PET-OMat, first guess at the structure, which DFT may not use (6 atoms): 7 s on 4 vCPUs (AMD EPYC).", "r²SCAN single point, 9 runs: from 10 s (6 atoms, 480 k-points, light settings) to 25 s (12 atoms, 240 k-points, spin-polarised, light settings) on 4 vCPUs (Intel Xeon), summing to 2.5 min.", "r²SCAN single point, 3 runs (12 atoms, 240 k-points, spin-polarised, light settings): 11 to 16 s each on 16 vCPUs (Intel Xeon), summing to 40 s.", "r²SCAN relaxation (6 atoms, 480 k-points, 6 steps): 26 s on 4 vCPUs (Intel Xeon).", "r²SCAN single point with band energies (6 atoms, 630 k-points, bands at 481 k-points): 7 s on 16 vCPUs (AMD EPYC).", "Together these used 25 vCPU-minutes."]}}